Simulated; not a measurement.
{"formula": "Zr5AlSb3", "space_group": "P6_3/mcm", "property": "relaxed structure and formation energy", "method": {"name": "r²SCAN", "program": "dft", "known_error": "On compounds other than oxides and halides in our tests, it missed measured formation enthalpies by 0.06 eV per atom and volumes by 1.6% on average. Its competing phases and elements may have used one too. Put on one zero, their energies agreed within 0.13 meV per atom in nine of ten, but about one magnetic run in fifty ended in another state."}, "notes": ["A learned potential took the relaxation's first steps, and DFT finished it. No distortion of lower symmetry was looked for, except any that an order of spins or orbitals brings, so the crystal may be unstable against one.", "The values with spin–orbit coupling rest on a further run, with no atom moved. All the others leave it out.", "The hull is built from a list of measured and predicted phases of these elements, in the same method. Most of those were relaxed by a learned potential and then loosely by DFT, which in a few left the potential's cell as it was.", "In our tests the cohesive energies of 22 transition metals missed by 0.4 eV per atom on average, and a compound carries its elements' errors in proportion.", "The states at the Fermi level are averaged over about 0.1 eV.", "A label such as Zr1 counts that element's sites, in the structure's order.", "The formation energy is relative to ω-Zr (lower in r²SCAN than its usual form), fcc Al and rhombohedral Sb.", "Our list of phases has no other structure of this formula, so none was compared."], "values": {"formation_energy_eV_per_atom": -0.801, "energy_above_hull_meV_per_atom": 0, "cohesive_energy_eV_per_atom": 5.21, "band_gap_eV": 0.0, "states_at_fermi_level_per_eV_per_atom": 0.46, "unenhanced_sommerfeld_coefficient_mJ_per_K2_per_mol_of_atoms": 1.09, "density_g_per_cm3": 7.37, "volume_Å3_per_atom": 21.23, "magnetic_order": "none", "formation_energy_with_spin_orbit_eV_per_atom": -0.801, "band_gap_with_spin_orbit_eV": 0.0, "states_at_fermi_level_with_spin_orbit_per_eV_per_atom": 0.43, "dimensions_of_bonding": 3, "is_polar": false, "nearest_neighbours_Å": {"Zr–Al": 2.77, "Zr–Zr": 2.92, "Zr–Sb": 2.97}, "neighbours": {"Zr1": "8 Zr (2 at 2.92 and 6 at 3.52 Å) and 6 Sb at 3.06 Å", "Zr2": "2 Al at 2.77 Å, 5 Sb (1 at 2.97, 2 at 2.99 and 2 at 3.09 Å) and 8 Zr (4 at 3.52 and 4 at 3.75 Å)", "Al": "6 Zr at 2.77 Å and 2 Al at 2.92 Å", "Sb": "9 Zr at 2.97 to 3.09 Å and 2 Sb at 3.51 Å"}, "shortest_distances_of_other_pairs_Å": {"Al–Sb": 3.67}, "lowest_mixture_of_other_formulas": [{"formula": "Zr10Sb7", "space_group": "P-31m", "share_of_atoms": 0.739, "formation_energy_eV_per_atom": -0.831, "structure_is_from": "our own calculations"}, {"formula": "ZrAl2", "space_group": "P6_3/mmc", "share_of_atoms": 0.145, "formation_energy_eV_per_atom": -0.607, "structure_is_from": "the Materials Project"}, {"formula": "Zr5AlSb2", "space_group": "I4/mcm", "share_of_atoms": 0.116, "formation_energy_eV_per_atom": -0.755, "structure_is_from": "our own calculations"}], "energy_above_that_mixture_meV_per_atom": -11}, "structure": {"cell": {"a": 8.691, "c": 5.842}, "sites": [["Zr", "4d", "1/3", "2/3", 0], ["Zr", "6g", 0.2702, 0, 0.25], ["Al", "2b", 0, 0, 0], ["Sb", "6g", 0.6124, 0, 0.25]], "relaxed_in": "r²SCAN", "before_relaxation": {"source": "a calculated one from the Materials Project", "space_group": "P6_3/mcm", "cell": {"a": 8.698, "c": 5.84}, "sites": [["Zr", "4d", "1/3", "2/3", 0], ["Zr", "6g", 0.2712, 0, 0.25], ["Al", "2b", 0, 0, 0], ["Sb", "6g", 0.6131, 0, 0.25]]}}, "notes_on_the_results": {"notes": ["The relaxed crystal is itself among the listed phases, one from the Materials Project, and the Materials Project or the COD lists a sample in its space group.", "No lower state came from starting with parallel spins."]}, "run_times": {"relaxation_and_ground_state": ["r²SCAN single point, 4 runs (18 atoms): from 14 s (96 k-points, light settings) to 25 s (96 k-points, spin-polarised, light settings) on 4 vCPUs (AMD EPYC), summing to 84 s.", "r²SCAN single point (18 atoms, 324 k-points): 12 s on 16 vCPUs (AMD EPYC).", "r²SCAN relaxation (18 atoms, 175 k-points, 5 steps): 8 s on 16 vCPUs (AMD EPYC).", "r²SCAN single point with band energies (18 atoms, 175 k-points, bands at 78 k-points): 21 s on 16 vCPUs (AMD EPYC).", "r²SCAN single point with density of states (18 atoms, 80 k-points, 640-point k-mesh for the density of states): 12 s on 16 vCPUs (AMD EPYC).", "r²SCAN+SOC single point with density of states (18 atoms, 80 k-points, 640-point k-mesh for the density of states): 41 s on 16 vCPUs (AMD EPYC).", "Together these used 31 vCPU-minutes."]}}